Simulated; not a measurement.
{"formula": "HgBeTe2", "space_group": "I-42d", "property": "surface energy and band edges", "of": {"face": "(1 0 1)", "terminations": ["half a plane of Te, with Hg at 0.68 Å beneath it as cut", "half a plane of Te, with Hg at 0.68 Å beneath it as cut"]}, "method": {"name": "r²SCAN+rVV10 on a slab, with HSE06 for the band edges that are marked so", "program": "dft", "known_error": "In our tests on ten faces, ionisation energies were on average 0.4 eV off in HSE06 and 0.8 in r²SCAN, and up to 1.1 and 1.7 too low (MgO), and seven faces' affinities 0.3 and 0.4 eV off on average, and up to 0.9 and 1.2; the surface energy is untested."}, "notes": ["The band edges are the crystal's own, and leave out the face's states in the gap, which either side may hold.", "The cut leaves half of one plane on each side, and a face that ends in a whole plane can have very different values.", "The cut breaks 7.4 Hg–Te (2.82 Å) and 2.5 Be–Te (2.45 Å) bonds per nm², for the two new faces together.", "The slab's two sides end in the same planes, but their atoms may lie differently, so its energy and stress are their means, and any pair of numbers has one for each.", "The slab is bare and stoichiometric. A learned potential (PET-OMat) chose its cut and starting positions, from which r²SCAN+rVV10 relaxed it, with its middle held. A reconstruction may have been missed.", "The remaining notes are on the crystal's structure and ground state.", "The gap in r²SCAN+rVV10 is typically 20 to 30% too narrow, by our tests.", "With spin–orbit coupling a gap in r²SCAN+rVV10 is usually too narrow, so it needn't be nearer the real one than the gap without."], "caution": "Some of these results are doubtful; see the notes after them.", "values": {"mean_surface_energy_J_per_m2": 0.55, "ionisation_energy_eV": [5.48, 5.62], "electron_affinity_eV": [4.02, 4.17], "ionisation_energy_hse06_eV": [5.71, 5.85], "electron_affinity_hse06_eV": [3.8, 3.94], "filled_surface_states_above_valence_top_eV": 0.39, "mean_tensile_surface_stress_averaged_over_directions_N_per_m": 0.0, "outer_atoms_move_out_from_slab_middle_A": [{"Te": 0.1}, {"Te": 0.14}]}, "structure": {"cell": {"a": 6.127, "c": 11.804}, "sites": [["Hg", "4a", 0, 0, 0], ["Be", "4b", 0, 0, 0.5], ["Te", "8d", 0.3021, 0.25, 0.125]], "relaxed_in": "r²SCAN+rVV10", "starting_structure": "a calculated one from the Alexandria database", "slab": {"atoms": 64, "thickness_A": 21.8, "surface_cell": {"a": 7.32, "b": 11.34, "gamma": 101.2}}}, "ground_state": {"method": "r²SCAN+rVV10", "program": "dft", "energy_above_hull_meV_per_atom": 13, "magnetic_order": "none"}, "notes_on_the_results": {"notes": ["Relaxing moves Hg atoms by up to 1.2 Å, so the values are of a face that has rearranged, and may no longer end as it was cut.", "The values leave out spin–orbit coupling, which takes the crystal's gap from 1.45 to 1.18 eV, and can move both band edges.", "Another cut of this face gives 0.55 J/m², as the mean of its two sides.", "Another cut of this face gives 0.56 J/m²."]}, "run_times": {"this_property": ["The learned potential PET-OMat, first guess at the structure, which DFT may not use (8 atoms): 8 s on 4 vCPUs (AMD EPYC).", "The learned potential PET-OMat, screening and relaxations of candidate slabs, 3 runs (at most 128 atoms): from 49 s (1 face) to 4.9 min (13 faces) on 16 vCPUs, summing to 7.1 min.", "r²SCAN+rVV10 relaxation in a fixed cell (24 atoms, 9 k-points, cell with vacuum, 4 steps): 1.8 min on 4 vCPUs (Intel Xeon Platinum 8259CL).", "r²SCAN+rVV10 relaxation in a fixed cell, 9 runs (cell with vacuum): from 33 s (40 atoms, 3 k-points, 5 steps) to 2.4 min (64 atoms, 8 k-points, 6 steps) on 16 vCPUs (AMD EPYC), summing to 13 min.", "r²SCAN+rVV10 single point, 8 runs: from 6 s (8 atoms, 54 k-points) to 92 s (24 atoms, 9 k-points, cell with vacuum) on 4 vCPUs, summing to 5.9 min.", "r²SCAN+rVV10 single point, 19 runs: from 22 s (48 atoms, 4 k-points, cell with vacuum) to 5.3 min (64 atoms, 40 k-points, cell with vacuum) on 16 vCPUs (AMD EPYC), summing to 28 min.", "r²SCAN+rVV10 single point with band energies, 5 runs (cell with vacuum): from 82 s (40 atoms, 9 k-points, bands at 20 k-points) to 3.1 min (64 atoms, 12 k-points, bands at 17 k-points) on 16 vCPUs (AMD EPYC), summing to 12 min.", "r²SCAN+rVV10 single point with band energies, 2 runs (8 atoms, bands at 1 k-point): 9 s (32 k-points) and 10 s (75 k-points) on 4 vCPUs (AMD EPYC).", "HSE06 single point with band energies (8 atoms, 75 k-points, bands at 3 k-points): 37 s on 16 vCPUs (AMD EPYC).", "HSE06 single point, 2 runs (cell with vacuum): 7.3 min (24 atoms, 4 k-points) and 28 min (40 atoms, 2 k-points) on 16 vCPUs (AMD EPYC).", "HSE06 single point, 3 runs (48 atoms, cell with vacuum): from 11 min (2 k-points) to 34 min (6 k-points) on 32 vCPUs (AMD EPYC), summing to 71 min.", "Together these used 64 vCPU-hours.", "These runs were for 6 cuts of its faces together."]}}